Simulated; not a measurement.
{"formula": "Na2TiSiS5", "space_group": "Cmc2_1", "property": "refractive index and optical absorption", "method": {"name": "r²SCAN by independent particles, moved to HSE06's gap, without excitons, local fields, phonons or spin–orbit coupling", "program": "dft", "known_error": "In our tests on 54 crystals with direct gaps over 1.2 eV, it missed the refractive index measured below the gap by 3% on average, while Abbe numbers were about a quarter too high, and absorption near the edge was often only half the measured."}, "notes": ["The onsets share the error of HSE06's gap. In our tests on 150 semiconductors to which it gave 1 to 4 eV, HSE06 missed the measured gap by 0.3 eV on average, and was up to about 1 eV too narrow in ionic ones.", "Coordinates of k are in the reciprocal axes of the conventional cell.", "The remaining notes are on the crystal's structure and ground state.", "The gap in r²SCAN is typically 20 to 30% too narrow, by our tests."], "values": {"refractive_index_at_long_wavelengths": 2.36, "electronic_permittivity": 5.57, "refractive_index_at_589_nm": 2.57, "refractive_index_at_589_nm_by_polarisation": {"along a": 2.71, "along b": 2.56, "along c": 2.44}, "birefringence_at_long_wavelengths": 0.153, "birefringence_at_589_nm": 0.271, "abbe_number": null, "onset_of_direct_absorption_at_1_per_μm_eV": 2.45, "onset_above_band_gap_eV": 0.28, "onset_of_direct_absorption_at_10_per_μm_eV": 2.96, "direct_absorption_at_589_nm_per_μm": 0, "efficiency_of_an_ideal_solar_cell_0.5_μm_thick_by_direct_absorption_percent": 12.2}, "structure": {"cell": {"a": 3.519, "b": 17.176, "c": 12.46}, "sites": [["Na", "4a", 0, 0.1122, 0], ["Na", "4a", 0, 0.1219, 0.3503], ["Ti", "4a", 0, 0.223, 0.628], ["Si", "4a", 0, 0.431, 0.2462], ["S", "4a", 0, 0.0509, 0.6398], ["S", "4a", 0, 0.2896, 0.0011], ["S", "4a", 0, 0.3083, 0.2702], ["S", "4a", 0, 0.3468, 0.6684], ["S", "4a", 0, 0.4911, 0.3871]], "relaxed_in": "r²SCAN", "starting_structure": "a calculated one from the Alexandria database"}, "ground_state": {"method": "r²SCAN", "program": "dft", "energy_above_hull_meV_per_atom": 41, "magnetic_order": "none"}, "notes_on_the_results": {"notes": ["Every transition is moved up by 0.80 eV, which makes the least direct gap 2.17 eV, as in HSE06. That is also its band gap.", "The transition across r²SCAN's least direct gap, at the zone-boundary point k = (0, 1, 0), is forbidden or nearly so: its Kane energy 2|p|²/m is under 0.01 eV. The first transition at that point whose mean Kane energy is 1 eV or more lies 0.81 eV higher.", "Some polarisation reaches 1 per μm at 2.27 eV, and at 2.63 eV all of them do, a spread of 0.36 eV. By axis, it is first reached at 2.27 eV along a, 2.59 eV along b and 2.63 eV along c. In between, the strongest absorption falls back to 0.53 per μm, at 2.40 eV.", "Up to 9 eV, the mean ε₂, smoothed by 0.1 eV, has peaks of 5.9 at 3.7 eV, 4.8 at 4.7 eV, 5.8 at 5.4 eV and 5.9 at 6.9 eV.", "The mean index rises by 0.2132 from 656 to 486 nm, for an Abbe number of 7.4, which doesn't count, since the crystal absorbs at or near those wavelengths.", "Sunlight (AM1.5G) offers 11.2 mA/cm² above the band gap of 2.17 eV, of which a film 500 nm thick on a mirror, with no reflection at its front, absorbs 7.1. With only the radiative loss of a perfect absorber with that gap, a film's efficiency would be 12.2%."]}, "run_times": {"this_property": ["HSE06 single point with band energies (18 atoms, 81 k-points, bands at 3 k-points): 49 s on 32 vCPUs (Intel Xeon).", "r²SCAN single point with independent-particle optics (18 atoms, 81 k-points, 146 bands, k·p interpolation between the k-points): 3.9 min on 4 vCPUs (Intel Xeon).", "r²SCAN single point with independent-particle optics (18 atoms, 81 k-points, 1 k-point for the optics, 36 empty bands): 62 s on 4 vCPUs (Intel Xeon).", "Together these used 46 vCPU-minutes."]}}